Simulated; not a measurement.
{"formula": "Mg2Pd8Bi", "space_group": "Immm", "property": "optical response and colour of a metal", "method": {"name": "r²SCAN", "program": "dft", "known_error": "In our tests on 21 metals, its reflectance near 633 nm missed the measured one by 4 percentage points in the median, but by 19 to 28 in copper, TiN and AuAl₂, and in an earlier test by 38 in VN."}, "notes": ["The spectrum is that of independent particles, without local fields or spin–orbit coupling. The free electrons' damping isn't calculated, but taken as 0.1 eV. The transitions between bands are smeared by 0.1 eV, and their lifetimes, which would smooth peaks and dips, are left out.", "A reflectance is a flat surface's at normal incidence, and the colour is that of its mirror reflection in daylight. They and ε are means over polarisations. The film is free-standing and has that mean ε, and the sunlight is AM1.5G. The sphere is far smaller than the wavelength, and a value for a range is a mean over photon energy.", "The lowest plasmon is taken as the first energy at which ε₁ rises through zero with an ε₂ under 2, or under 5 if that zero is sharp."], "structure": {"cell": {"a": 4.527, "b": 5.926, "c": 13.671}, "sites": [["Mg", "4i", 0, 0, 0.1852], ["Pd", "4g", 0, 0.2289, 0], ["Pd", "4j", 0.5, 0, 0.3262], ["Pd", "8l", 0, 0.2674, 0.346], ["Bi", "2c", 0.5, 0.5, 0]], "relaxed_in": "r²SCAN", "starting_structure": "a calculated one from the Alexandria database"}, "values": {"unscreened_plasma_energy_of_free_electrons_eV": 4.3, "least_unscreened_plasma_energy_over_polarisations_eV": 3.83, "polarisation_of_plasmon_and_onset": "along c", "lowest_plasmon_eV": null, "interband_onset_eV": null, "reflectance_percent": {"450 nm": 53, "550 nm": 58, "633 nm": 61, "650 nm": 62}, "permittivity_at_633_nm": {"ε1": -7.6, "ε2": 16}, "interband_ε2": {"0.5 eV": 74, "0.75 eV": 52, "1 eV": 37, "1.25 eV": 32, "1.5 eV": 26, "2 eV": 16, "3 eV": 9.8, "5 eV": 5.2}, "plasmonic_quality_−ε1/ε2_at_633_nm": 0.46, "colour_CIELAB": {"L*": 81, "a*": 1, "b*": 4, "C*": 4}, "sunlight_absorbed_by_an_opaque_piece_percent": 36, "daylight_through_a_10_nm_film_percent": 29, "width_of_hyperbolic_range_eV": 0.0, "absorption_of_a_small_sphere_in_water_um2_per_um3": {"400 to 700 nm": 21, "700 to 1350 nm": 4.8}, "mean_interband_ε2_from_800_to_2500_nm": 41}, "ground_state": {"method": "r²SCAN", "program": "dft", "energy_above_hull_meV_per_atom": 85, "magnetic_order": "none"}, "notes_on_the_results": {"notes": ["The free electrons' plasma energy is 4.30 eV (4.3 along a, 3.8 along b and 4.7 along c). The plasmon is given for light polarised along c, where the crystal conducts best. That polarisation's ε₁ first rises through zero at 6.78 eV, but with an ε₂ of 2.9 that is too damped to count as a plasmon. With such a loss a zero counts only if its width is under a fifth of its energy, and this one's width is 4.12 eV. That polarisation has no plasmon up to 24 eV.", "For light polarised along c, the ε₂ of the transitions between bands is already over 1 at 0.3 eV, the lowest energy that is looked at, so no onset is given.", "At 633 nm, depending on the polarisation, it reflects 60% along a, 64% along b and 60% along c, a contrast of 4 points.", "The absorption of a small sphere of it in water has no strong, clear peak between 0.5 and 5 eV, but rises to 83 μm² per μm³ by 5 eV. The sphere's plasmon needs ε₁ near −3.5 and a small ε₂.", "From 7.25 eV to 7.72 eV, ε₁ is negative for one polarisation and positive for another, and that is the widest of several such stretches. But to count as hyperbolic it has to be larger in size than ε₂ in both, and no such range is 0.05 eV wide. Within that stretch it comes nearest at 7.48 eV, where ε is 0.49 + 2.9i along a, −0.23 + 3.1i along b and −0.01 + 3.1i along c.", "The remaining notes are on the crystal's structure and ground state.", "Another structure of this formula, one from Alexandria in space group C2/m, lies 59 meV per atom below the crystal."]}, "run_times": {"this_property": ["r²SCAN single point with independent-particle optics (11 atoms, 320 k-points, 160-point k-mesh for the optics, 186 bands, k·p interpolation between the k-points): 5.5 min on 4 vCPUs (Intel Xeon)."]}}